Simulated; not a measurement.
{"formula": "NaClO4", "space_group": "Cmcm", "property": "band gap", "method": {"name": "HSE06, without phonons or spin–orbit coupling, but for the values that name the coupling", "program": "dft"}, "notes": ["Coordinates of k are in the reciprocal axes of the conventional cell."], "values": {"band_gap_eV": 7.89, "gap_type": "indirect", "valence_top_at": "zone-boundary point k = (1, 0, 0)", "conduction_bottom_at": "Γ", "least_direct_gap_eV": 8.24, "least_direct_gap_at": "Γ", "band_gap_with_spin_orbit_eV": 7.89}, "structure": {"cell": {"a": 7.051, "b": 6.375, "c": 7.044}, "sites": [["Na", "4c", 0, 0.1571, 0.25], ["Cl", "4c", 0, 0.6605, 0.25], ["O", "8f", 0, 0.2057, 0.5842], ["O", "8g", 0.1664, 0.5274, 0.25]], "relaxed_in": "r²SCAN", "starting_structure": "a measured one from the Crystallography Open Database"}, "ground_state": {"method": "r²SCAN", "program": "dft", "energy_above_hull_meV_per_atom": 66, "band_gap_eV": 6.63, "magnetic_order": "none"}, "notes_on_the_results": {"notes": ["Spin–orbit coupling doesn't change the gap in r²SCAN on this structure, and so is taken not to change HSE06's."], "on_the_method": {"known_error": "In our tests on 19 crystals other than halides to which it gave over 6 eV, HSE06 missed the measured gap, mostly an edge of absorption, by 0.65 eV on average, and was usually too narrow."}}, "run_times": {"this_property": ["HSE06 single point (12 atoms, 32 k-points): 10 s on 16 vCPUs (AMD EPYC).", "r²SCAN+SOC single point with band energies (12 atoms, 72 k-points, with a search for the band edges over many further k-points): 13 s on 16 vCPUs (AMD EPYC).", "Together these used 6.1 vCPU-minutes.", "Of these, the runs added for a study of the band edges with spin–orbit coupling (methods run: r²SCAN+SOC) used 3.5 vCPU-minutes.", "A calculation may also rest on runs that weren't added for it."]}}